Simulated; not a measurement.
{"step": "Al(N(CH3)2)2Cl* → Al(N(CH3)2)2* + Cl*", "face": "RuAl(110)", "about": "Part of a network of reactions for the thermal atomic layer deposition of RuAl on itself. The slab was cut from the crystal at rev-vdW-DF2's lattice (a = 2.993 Å), and is 6.3 Å thick, with its lowest 50% of atoms held and Al and Ru outermost. In rev-vdW-DF2 its surface energy is 42% above that of the lowest face that was tried, (100), at chemical potentials midway between those of the film's equilibria with its two neighbouring solids. In rev-vdW-DF2's tests of this slab with Cl, CO and an adatom, a finer k-mesh than the energies' moved an energy of adsorption by up to 0.007 eV (0.4%), a wider cell (where the site was the same) by 0.01 eV (0.6%), and more held layers by 0.05 eV (2.7%), where the percentages are of those energies' mean size. The clean slab has no moment in rev-vdW-DF2, but r²SCAN+rVV10 has a magnetic state that is 1 meV an atom lower, which isn't used.", "method": "Plane-wave PAW DFT in our DFT code. rev-vdW-DF2 made the structures and vibrations, from starts that learned potentials proposed, and r²SCAN+rVV10, optB88-vdW and RPBE are single points on those structures. optB88-vdW is close kin to rev-vdW-DF2, so their agreement shows little, and RPBE has no dispersion, so it binds large fragments too weakly. A star marks what is adsorbed. Each fragment is alone in its cell on a clean face, where a film that grows is crowded and rough. Energies are electronic, with no zero-point energy unless they say so. The slab is Al32Ru32, with its lowest 32 atoms held, in a cell of 1.01 nm² by 25 Å, with a dipole correction. Its k-mesh is 2×2 shifted for structures and 3×3 for energies, which are extrapolated from a Gaussian smearing of 0.2 eV. Each energy had a search for lower electronic states. rev-vdW-DF2's also tested for a magnet, and the other methods have spin only where it found one. Wavenumbers are with the slab held still, so by the reduced mass the stretch of a bond to one of its atoms is too low, by up to about half where that atom is much the lighter. Reactants and products are each at their lowest found, and apart, from runs that aren't among those timed here. Free molecules and solids were relaxed in rev-vdW-DF2 too, in cells and meshes of their own, and each method has one cutoff for them and the slab. Atoms count as bonded within 1.22 times the sum of their covalent radii plus 0.1 Å, and hollows of different stacking aren't told apart.", "search": "The learned potential PET-MAD began 18 scans and 40 guesses with the bonds half made, and refined the lowest, which it also tried at 24 other places. Another learned potential climbed from 32 copies of the lowest tops. DFT tried 3 of the lowest paths, and a lower one may exist. Moves between sites and conformers are taken to be faster than the step. One calculator jumped between all these structures, which is the likely cause of any warning on its trajectory's energy.", "known_errors": ["Against 15 barriers of small molecules on Ru, Rh, Ir and NiAl, derived from measurements (three are those of functionals that match molecular beams, one of them RPBE), the mean absolute error was 0.41 eV (46% of the mean size) in rev-vdW-DF2, 0.50 (55%) in r²SCAN+rVV10, 0.35 (39%) in optB88-vdW and 0.16 (18%) in RPBE. On average rev-vdW-DF2 put the 7 from the gas 0.56 eV (77%) too low, the 5 splittings on the surface 0.29 eV (31%) too low and the 3 recombinations 0.28 eV (22%) too high. In rev-vdW-DF2, 29 differences between them of over 0.2 eV (0.87 on average) were 58% off, and 86% had the right sign. So rev-vdW-DF2 missed our pass mark (0.2 eV and 25%, with differences under 50% off and 85% right in sign). RPBE met it. Trends between faces are barely tested. No measured case had a halogen, a precursor or a large ligand, or was on Mo or a silicide.", "In all 26 whole reactions that were checked against tabulated enthalpies (of metal halides, carbonyls and RuO₄), all four methods put the way from the gaseous precursor to the film too far uphill, by a mean 1.6 to 1.9 eV a molecule (47% to 57% of the mean size). Their spread doesn't show this error, and how it's shared among the steps is unknown.", "A random 162 steps were searched again on PET-MAD alone, about three times as hard and from another seed. In rev-vdW-DF2 its top was over 0.1 eV lower (about 14% of a typical barrier) in 24, and that much higher in 11. Only 10 of the lower ones were converged saddles that lead to the products, and those were at most 0.5 eV lower.", "As a test of the program alone, VASP made r²SCAN+rVV10 single points on the same structures for 1099 steps of smaller fragments without spin. Its barriers differed from our DFT code's by a mean 0.004 eV (0.6% of their mean size), and by at most 0.03."], "outcome": "The top is a saddle that was converged on DFT's forces, with a negative curvature along its mode. DFT relaxations from its two sides gave the structures before and after it. Those could stop at 0.05 eV/Å, so either may be a shelf and no true minimum.", "top_above_the_reactants_eV": {"rev-vdW-DF2": 0.39, "r²SCAN+rVV10": 0.42, "optB88-vdW": 0.45, "RPBE": 0.5, "range": "0.11 eV, 25% of their mean size (0.06 eV without RPBE)"}, "top_above_the_free_molecule_eV": {"rev-vdW-DF2": -2.59, "r²SCAN+rVV10": -2.9, "optB88-vdW": -2.53, "RPBE": -0.63, "range": "2.27 eV, 105% of their mean size (0.37 eV without RPBE)", "signs": "agree"}, "reaction_energy_eV": {"rev-vdW-DF2": 0.4, "r²SCAN+rVV10": 0.46, "optB88-vdW": 0.51, "RPBE": 0.56, "range": "0.16 eV, 33% of their mean size (0.11 eV without RPBE)", "signs": "agree"}, "rates": {"about": "By transition-state theory, at kT/h over the highest in free energy of the top and the two sides, with no tunnelling, diffusion or count of equivalent paths. Where two fragments meet, a constant is per site, and is to be multiplied by both coverages. The adsorbate's atoms vibrate harmonically on a rigid slab, with imaginary modes and those under 50 cm⁻¹ raised to that, which understates the entropy of what is loosely bound.", "°C": [200, 300, 400], "forward": {"rev-vdW-DF2_zero_point_change_to_the_top_eV": -0.12, "rev-vdW-DF2_prefactor_over_the_top_at_300_°C_per_s": "2.8e+12", "log10_rate_constant_per_s": {"rev-vdW-DF2": [9.5, 10.1, 10.5], "r²SCAN+rVV10": [9.0, 9.8, 10.2], "optB88-vdW": [8.5, 9.4, 9.9], "RPBE": [8.0, 8.9, 9.6], "range": [1.5, 1.2, 0.9], "range_without_RPBE": [1.0, 0.7, 0.6]}}, "backward": {"rev-vdW-DF2_zero_point_change_to_the_top_eV": 0.0, "rev-vdW-DF2_prefactor_over_the_top_at_300_°C_per_s": "4.7e+12", "log10_rate_constant_per_s": {"rev-vdW-DF2": [12.8, 12.8, 12.8], "r²SCAN+rVV10": [13.0, 13.1, 13.0], "optB88-vdW": [13.0, 13.1, 13.1], "RPBE": [13.0, 13.1, 13.1], "range": [0.2, 0.3, 0.3], "range_without_RPBE": [0.2, 0.3, 0.3]}}, "from_the_gas": {"about": "Of an ideal gas that is trapped at every collision, and then either leaves or takes this step, on 15 sites a nm².", "collisions_per_site_and_s_at_10_Pa": [6600.0, 6000.0, 5500.0], "log10_chance_per_collision": {"rev-vdW-DF2": [0.0, 0.0, 0.0], "r²SCAN+rVV10": [0.0, 0.0, 0.0], "optB88-vdW": [0.0, 0.0, 0.0], "RPBE": [-0.5, -1.4, -2.1], "range": [0.5, 1.4, 2.1], "range_without_RPBE": [0.0, 0.0, 0.0]}}}, "in_rev-vdW-DF2": {"apart": {"Al(N(CH3)2)2Cl*": "Al to 1 Al and 2 Ru; N to 1 Ru (×2)", "Al(N(CH3)2)2*": "Al to 1 Al and 2 Ru; N to 1 Ru", "Cl*": "Cl to 1 Al and 2 Ru"}, "along_the_path": {"before": {"eV_against_the_top_on_the_structures_mesh": -0.42, "parting_Al1–Cl20_Å": 2.22, "bonded": "Al to 1 Al and 2 Ru; H to 1 Ru; N to 1 Ru; Cl to 1 Ru"}, "top": {"eV_against_the_top_on_the_structures_mesh": 0.0, "parting_Al1–Cl20_Å": 2.81, "bonded": "Al to 1 Al and 2 Ru; N to 1 Ru; Cl to 2 Ru"}, "after": {"eV_against_the_top_on_the_structures_mesh": -0.06, "parting_Al1–Cl20_Å": 3.24, "bonded": "Al to 1 Al and 2 Ru; N to 1 Ru; Cl to 2 Ru"}}, "at_the_top": {"bonds_to_the_slab_Å": {"Al1–Ru(s)": [2.5, 2.59], "Al1–Al(s)": [2.65], "N15–Ru(s)": [2.35], "Cl20–Ru(s)": [2.46, 2.77]}, "own_bonds_Å": {"C2–H4": 1.16, "Al1–N6": 1.88, "C2–N6": 1.44, "N6–C7": 1.43, "C7–H10": 1.17, "Al1–N15": 1.89, "C11–N15": 1.47, "N15–C16": 1.47, "Al1–Cl20": 2.81}, "bader_charge_e": 0.09, "bader_charges_e": {"Al1": 2.03, "C2": 0.34, "N6": -1.34, "C7": 0.35, "C11": 0.32, "N15": -1.29, "C16": 0.3, "Cl20": -0.6}, "work_function_eV": {"clean": 4.91, "with_it": 4.06}, "d_band_centre_of_the_bonded_atoms_when_clean_eV": -0.83, "largest_move_of_a_slab_atom_Å": 0.21, "wavenumbers_cm-1": "105i 63 74 94 106 135 157 167 172 177 212 223 227 276 286 293 307 310 355 378 408 429 553 607 918 938 983 1012 1048 1052 1074 1105 1123 1139 1197 1206 1291 1314 1319 1355 1382 1407 1409 1416 1426 1431 1442 1450 2176 2277 2853 2876 2912 2927 2929 2933 2960 3032 3034 3060", "structure_Å": "Al1 0.00 0.00 2.06; C2 2.61 -0.57 3.08; H3 2.69 0.50 3.31; H4 3.15 -0.72 2.06; H5 3.21 -1.15 3.80; N6 1.25 -1.02 3.02; C7 1.19 -2.44 2.93; H8 1.82 -2.93 3.70; H9 0.17 -2.83 2.97; H10 1.64 -2.84 1.93; C11 0.99 2.58 3.20; H12 0.94 2.38 4.29; H13 1.99 2.32 2.82; H14 0.86 3.66 3.04; N15 -0.06 1.84 2.48; C16 -1.36 2.32 2.98; H17 -1.39 2.26 4.08; H18 -1.53 3.38 2.69; H19 -2.20 1.73 2.58; Cl20 -2.24 -1.69 2.29; Al(s) 1.25 -0.76 -0.15; Ru(s) 0.38 1.73 0.17; Ru(s) -1.37 -0.84 0.15; Ru(s) -3.04 -3.14 0.08"}}, "notes": ["No barrier was sought between the gas and its adsorbed state.", "In r²SCAN+rVV10, optB88-vdW, RPBE the top lies below the reactants or the products, so the barrier is only the rise to the higher of those."], "run_times": ["a search for a fragment's poses with the learned potential PET-MAD (84 atoms): 579 s on 16 vCPUs (AMD EPYC).", "a search for a step's saddles with the learned potential PET-MAD (84 atoms): 707 s on 16 vCPUs (AMD EPYC).", "rev-vdW-DF2 search for a saddle and its ends in our DFT code, with the learned potential PET-MAD choosing the steps, 2 runs (84 atoms): 235 to 854 s each on 16 vCPUs (Intel Xeon).", "rev-vdW-DF2 relaxation of a slab in our DFT code (64 atoms): 22 s on 16 vCPUs (AMD EPYC).", "rev-vdW-DF2 single point on a slab in our DFT code, with a search for lower electronic states, 3 runs (64 to 84 atoms): 15 to 615 s each on 16 vCPUs (AMD EPYC, Intel Xeon).", "r²SCAN+rVV10 single point on a slab in our DFT code, with a search for lower electronic states, 2 runs (64 to 84 atoms): 146 to 202 s each on 16 vCPUs (Intel Xeon).", "optB88-vdW single point on a slab in our DFT code, with a search for lower electronic states, 2 runs (64 to 84 atoms): 29 to 32 s each on 16 vCPUs (AMD EPYC).", "RPBE single point on a slab in our DFT code, with a search for lower electronic states, 2 runs (64 to 84 atoms): 24 to 37 s each on 16 vCPUs (AMD EPYC, Intel Xeon).", "searches for saddles and their ends with a learned potential, and not DFT (84 atoms): 23 s on one shared H100.", "rev-vdW-DF2 force constants of an adsorbate by finite differences in our DFT code, 4 runs (84 atoms): 410 to 538 s each on 16 vCPUs (AMD EPYC, Intel Xeon)."]}